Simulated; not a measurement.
{"formula": "RuIrPd", "space_group": "P3m1", "property": "orbital make-up of the electronic states", "method": {"name": "r²SCAN, with Löwdin's projections of the states", "program": "our DFT code", "known_error": "In our tests on 61 crystals, our DFT code and VASP agreed within 0.05 eV on a centre and 1 point on a share nine times in ten, but another choice of orbitals often changes a share by 10 to 60% of itself, and typically moves a centre by 0.1 eV, or by 0.3 for an early metal's d and 0.7 for a metal's p."}, "notes": ["Our DFT code projects the states on free atoms' orbitals, made orthogonal by Löwdin's method, and our own script averages over energy, so counts and shares are approximate.", "A shell's centre is the mean energy of the middle 80% of its filled states, over all its element's atoms, and its marks are the means around their 10% and 90% points. Its count includes its share of the bonds, so a formally empty shell has one too.", "Energies are from the Fermi level, and states are counted down to −12 eV. A shell may have gaps between its marks, so its centre is a mean and needn't be a level. Weight in a distant band can pull a mark far out, and the centre too.", "Densities of states are of both spins, and are converged to about 5%, except beside narrow peaks and in dips. Those at the Fermi level are averaged over about 0.1 eV, so beside a steep edge they take in its tail.", "The rest of the states lies in shells that aren't named, such as most elements' outer s, or in no orbital, as between the atoms. Most metals' empty p shells aren't projected on, so their neighbours' counts and shares take in part of that weight.", "These states are calculated without spin–orbit coupling, which would split Ir 5d."], "structure": {"cell": {"a": 2.715, "c": 13.328}, "sites": [["Ru", "1a", 0, 0, 0], ["Ru", "1b", "1/3", "2/3", 0.16], ["Ir", "1a", 0, 0, 0.319], ["Ir", "1c", "2/3", "1/3", 0.838], ["Pd", "1b", "1/3", "2/3", 0.6653], ["Pd", "1c", "2/3", "1/3", 0.4906]], "relaxed_in": "r²SCAN", "starting_structure": "a calculated one from the Alexandria database"}, "values": {"filled_shells": {"Ru 4d": {"electrons_per_atom": 7.1, "centre_eV": -3.38, "lower_mark_eV": -6.0, "upper_mark_eV": -0.9}, "Ir 5d": {"electrons_per_atom": 7.8, "centre_eV": -3.66, "lower_mark_eV": -6.3, "upper_mark_eV": -0.8}, "Pd 4d": {"electrons_per_atom": 9.2, "centre_eV": -2.84, "lower_mark_eV": -5.1, "upper_mark_eV": -0.7}}, "states_at_the_fermi_level_per_eV_per_atom": 1.04, "mean_states_per_eV_per_atom_in_ranges_from_the_fermi_level": {"−1.5 to 0 eV": 1.18, "−0.3 to 0 eV": 1.12, "0 to 0.3 eV": 0.85, "0 to 1.5 eV": 0.96}, "shares_at_the_fermi_level_percent": {"Pd 4d": 36, "Ir 5d": 30, "Ru 4d": 27, "the rest": 7}, "states_at_the_fermi_level_per_eV_per_atom_of_its_element": {"Ru 4d": 0.86, "Ir 5d": 0.95, "Pd 4d": 1.11}}, "ground_state": {"method": "r²SCAN", "program": "our DFT code", "energy_above_hull_meV_per_atom": 51, "magnetic_order": "none"}, "notes_on_the_results": {"notes": ["Within 1.5 eV of the Fermi level the density of states, per eV and atom and averaged over about 0.1 eV, is highest (1.37) at the lower end of that range. Within 1.5 eV of the Fermi level it is lowest (0.76) at +0.25 eV."]}, "run_times": {"this_property": ["Our DFT code, r²SCAN single point with density of states (6 atoms, 675 k-points, 3,920-point k-mesh for the density of states): 18 s on 16 vCPUs (AMD EPYC)."]}}